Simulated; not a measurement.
{"formula": "KPuH2Br8", "space_group": "P-1", "property": "Bader charges", "method": {"name": "r²SCAN+rVV10, with Bader's analysis of the density", "program": "our DFT code", "known_error": "In our tests on over 100 crystals, our DFT code's and VASP's mean charges of an element differed by 0.01 e in the median, and by about 0.3 e at most, in perchlorates, where our DFT code's match a calculation with all the electrons."}, "notes": ["Sites are numbered by element in the order of the structure's list, and are given only where an element's atoms differ by 0.05 e or more.", "A Bader charge is not an oxidation state: in a salt it's usually smaller, and in an alloy it also counts how the atoms share the space.", "Our own script averages the atoms' charges, and gives any maximum of the density on a bond between two like atoms of a non-metal or metalloid to those atoms.", "The values leave out spin–orbit coupling.", "The remaining notes are on the crystal's structure and ground state.", "A partly filled 5f shell has several states in r²SCAN, and a calculation can end in one that is up to 0.1 eV per atom above the lowest, with another gap and another ranking of the magnetic orders.", "r²SCAN puts the filled 5f levels of plutonium too high and the empty ones too low, so the real gap may be much wider than r²SCAN's, as it was by 1.5 to 2 eV in our tests of three dioxides.", "r²SCAN+rVV10 can choose the wrong magnetic order, or give one to a crystal that really has none."], "caution": "The crystal's structure or ground state is in some doubt; see the notes after the results.", "values": {"mean_charges_e": {"K": 0.87, "Pu": 2.05, "H": 0.21, "Br": -0.42}, "charges_of_unlike_sites_e": {"Br1": -0.5, "Br2": -0.48, "Br3": -0.44, "Br4": -0.24}, "mean_basin_volumes_Å3": {"K": 23.2, "Pu": 18.0, "H": 5.2, "Br": 39.5}}, "structure": {"cell": {"a": 6.686, "b": 6.967, "c": 9.131, "alpha": 114.07, "beta": 94.02, "gamma": 101.88}, "sites": [["K", "1a", 0, 0, 0], ["Pu", "1b", 0, 0, 0.5], ["H", "2i", 0.4614, 0.5324, 0.7982], ["Br", "2i", 0.0592, 0.7086, 0.2143], ["Br", "2i", 0.1525, 0.79, 0.6513], ["Br", "2i", 0.3807, 0.2506, 0.5405], ["Br", "2i", 0.5107, 0.7311, 0.9485]], "relaxed_in": "r²SCAN+rVV10", "starting_structure": "a calculated one from the Alexandria database"}, "ground_state": {"method": "r²SCAN+rVV10", "program": "our DFT code", "energy_above_hull_meV_per_atom": 62, "magnetic_order": "antiferromagnetic"}, "notes_on_the_results": {"notes": ["The remaining notes are on the crystal's structure and ground state.", "The crystal's relaxation moved far from the starting structure.", "The ground state's moments on plutonium are the spins alone, without the orbital moments that spin–orbit coupling brings. The real moments on plutonium, and their order, may be quite different, or they may vanish."]}, "run_times": {"this_property": ["Our DFT code, r²SCAN+rVV10 single point with Bader charges (24 atoms, 60 k-points, spin-polarised): 6.3 min on 16 vCPUs (Intel Xeon)."]}}